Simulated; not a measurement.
{"formula": "AgAlO2", "space_group": "R-3m", "property": "point defect", "of": {"defect": "Sr on Ag's site"}, "method": {"name": "r²SCAN supercell at one k-point, searched from several starting structures in PBEsol, corrected for its size, and set against HSE06's band edges", "program": "VASP 6.6.1, with our DFT code for the band edges and the permittivity, and pydefect 0.10.1 for the correction", "known_error": "Twenty donors' levels were 0.15 eV from measured ones on average, but the seven deeper than 0.1 eV were 0.4 off and the worst 1.4; formation energies were 0.5 eV off for Schottky and Frenkel pairs, nearly all in halides, and a like calculation of neutral oxygen vacancies was 0.8 eV off."}, "notes": ["Charges from +1 to −1 were calculated, in a supercell of 72 atoms whose images lie 9.5 Å apart. There, at one mean-value k-point, away from Γ, VASP relaxed seven defect structures with PBEsol, and then, with r²SCAN, the best at each charge that the defect held. A relaxation stops, often at its first step in the second functional, once it is predicted to gain under 4 meV more in the first or 8 meV in the second, and that gain is counted. One that runs out of steps may have up to 50 meV left. The size correction (after Kumagai and Oba) uses a static permittivity of 8.1 to 11.0 by axis.", "A DX centre isn't ruled out, since the search has missed that deep state of charge −1 in other such donors. Only the nearest neighbours are listed, so longer bonds may be left out. HSE06 often makes so wide a gap too narrow, by a few tenths of an eV or, in the widest, by over 2 eV, so levels may lie further from one edge or both than is given, and one just inside the true gap may be missed. The edges' error also passes into the formation energies of charged states, and of those with a shallow or localised carrier.", "The remaining notes are on the crystal's structure and ground state.", "r²SCAN puts Cu's and Ag's filled d levels too high, so such a compound's gap is typically 0.8 to 1.5 eV too narrow, and can close."], "caution": "Some of these results are doubtful; see the notes after them.", "structure": {"cell": {"a": 2.88, "c": 18.39}, "sites": [["Ag", "3a", 0, 0, 0], ["Al", "3b", 0, 0, 0.5], ["O", "6c", 0, 0, 0.1148]], "relaxed_in": "r²SCAN", "starting_structure": "a calculated one from the Materials Cloud three-dimensional crystals database, as copied in the data set Massive Atomic Diversity"}, "values": {"host_band_gap_eV": 2.8, "stable_charges": [1, 0], "transition_levels": [{"charges": "+1/0", "above_valence_band_eV": 2.73, "below_conduction_band_eV": 0.07, "kind": "shallow donor"}], "formation_energy_with_fermi_level_at_valence_band_top_eV": {"+1": 2.17, "0": 4.91}, "formation_energy_with_fermi_level_in_mid_gap_eV": 3.58, "growth_for_these_energies": {"chemical_potentials_from_elements_at_0_K_eV": {"Sr": -6.12, "Ag": 0.0}, "in_equilibrium_with": ["elemental Ag", "solid Al₂O₃ from the Materials Project", "solid SrAl₁₂O₁₉ from the Materials Project"]}}, "ground_state": {"method": "r²SCAN", "program": "our DFT code", "energy_above_hull_meV_per_atom": 0, "magnetic_order": "none"}, "notes_on_the_results": {"notes": ["Aligned by the mean electrostatic potential, HSE06's valence-band top lies 0.72 eV below r²SCAN's, and its conduction-band bottom 0.23 eV above r²SCAN's, whose gap is 1.86 eV with the supercell's settings. Unless it is said below, a deep level stays put while those edges move, so its depth changes by that edge's shift.", "The level (+1/0) is shallow: no deeper state of its electron was found by a search that began in PBEsol, and a hydrogen-like model with a calculated band mass of 0.52 free-electron masses binds it by roughly 0.072 eV.", "At a charge of +1, it has 2 O at 2.27 Å, where Ag had 2 O at 2.11 Å.", "By these energies the crystal can't form from O₂ at 1000 K and 1 bar (−1.10 eV for O), so the growth that needs the least of that gas is taken, whether or not it is the best."]}, "run_times": {"this_property": ["Our DFT code, r²SCAN single point (4 atoms, 256 k-points): 3 s on 4 vCPUs (AMD EPYC).", "Our DFT code, HSE06 single point with band energies (4 atoms, 256 k-points, bands at 2 k-points): 15 s on 16 vCPUs (AMD EPYC).", "Our DFT code, r²SCAN single point with band energies (4 atoms, 400 k-points, bands at 4 k-points): 5 s on 4 vCPUs (AMD EPYC).", "Our DFT code, r²SCAN DFPT Γ-point phonons, permittivity and Born charges with their ground state (4 atoms, 256 k-points, 256-point k-mesh for the density and further k-points of its own for the field's response): 12 s on 4 vCPUs (AMD EPYC).", "pydefect, finite-size charge corrections, 6 runs: 2 s each on 4 vCPUs (Intel Xeon), summing to 12 s.", "Its runs, timed or not, include those on the perfect crystal, and any on an element, but not those behind its hull of competing phases."]}}